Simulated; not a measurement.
{"formula": "NaAlO2", "space_group": "R-3m", "property": "band gap under pressure", "method": {"name": "r²SCAN, from cells of slightly less and more volume with the shape and atoms relaxed, at 0 K", "program": "dft", "known_error": "In our tests of r²SCAN on nine mostly stiff crystals without moments, the gap's dE/d ln V was on average 1.0 eV from the measured one and its dE/dP 7 meV per GPa, though a soft crystal's error per GPa can be many times that."}, "notes": ["The remaining notes are on the crystal's structure and ground state.", "The measured crystal that matches it was made under high pressure, and may be only metastable at normal pressure.", "A real form can lie above another if it is made at high pressure or temperature. DFT can also misrank two forms, as r²SCAN puts rutile above anatase, and hcp Co above bcc.", "The gap in r²SCAN is typically 20 to 30% too narrow, by our tests."], "values": {"gap_slope_with_pressure_meV_per_GPa": 73.4, "gap_slope_with_log_volume_eV": -10.9, "least_direct_gap_slope_with_log_volume_eV": -10.3, "hydrostatic_bulk_modulus_GPa": 148}, "structure": {"cell": {"a": 2.865, "c": 15.842}, "sites": [["Na", "3a", 0, 0, 0], ["Al", "3b", 0, 0, 0.5], ["O", "6c", 0, 0, 0.2298]], "relaxed_in": "r²SCAN", "starting_structure": "a measured one from the Crystallography Open Database"}, "ground_state": {"method": "r²SCAN", "program": "dft", "energy_above_hull_meV_per_atom": 29, "band_gap_eV": 5.9, "magnetic_order": "none"}, "notes_on_the_results": {"notes": ["With 2% less and more volume (steps of 0.02 in ln V), and the shape and atoms relaxed, the pressure changes by +3.09 and −2.83 GPa, which is a bulk modulus of 148 GPa. Each 1% of volume changes a by 0.29% and c by 0.43%.", "The r²SCAN gap changes by +220 meV when squeezed and by −215 meV when stretched, so dE/d ln V is −10.87 eV and dE/dP is 73.4 meV per GPa.", "The least direct gap changes by +209 meV when squeezed and by −204 meV when stretched, so its dE/d ln V is −10.33 eV and its dE/dP is 69.8 meV per GPa.", "The remaining notes are on the crystal's structure and ground state.", "The crystal lies 29 meV per atom above another structure of this formula, one from the Materials Project in space group Pna2_1."]}, "run_times": {"this_property": ["r²SCAN relaxation in a fixed cell, 5 runs (4 atoms, 1,323 k-points): from 6 s (1 step) to 9 s (3 steps) on 4 vCPUs, summing to 38 s.", "r²SCAN single point with band energies, 3 runs (4 atoms, 256 k-points): from 4 s (bands at 69 k-points) to 4 s (bands at 70 k-points) on 4 vCPUs (AMD EPYC), summing to 12 s.", "Together these used 3.3 vCPU-minutes."]}}